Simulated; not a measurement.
{"series": "Scattering at AuAl2(110), with adsorbed oxygen", "what_changes": "its amount", "about": "These values are gathered from the members' own records, and the series may have further members that aren't given here. A pair of members is compared in the methods that have both. The methods disagree on it if two put it in opposite orders, each by more than any stated margin, and it's otherwise too close to tell if one is within that margin. Signs are counted likewise. A percentage is null where the mean size is within the margin. Agreement between methods doesn't show that they're right.", "quantities": [{"quantity": "drift_lost", "methods_and_checks": ["Plane-wave PAW DFT in the DFT code gave the probabilities with which the face reflects each Bloch state at the Fermi level of a half-infinite crystal into each other one. Boltzmann's equation then gave what that costs a current along the face, with the crystal's own band velocities and one mean free path for all states. Nothing is fitted. Structures were relaxed in r²SCAN (with rVV10 under a sheet), in cells about 1 nm wide, but for steps and ordered layers. A learned potential first relaxed any defects and roughness, and annealed or melted any cover that was laid at random, which may have ordered. All methods share those structures. Faces and their endings were chosen by their geometry, and not by their energies. drift_lost is 0 for a face that keeps every electron's velocity along it, and 1 for a diffuse one, and it passes 1 where electrons are turned back. One minus it is the specularity that gives a thick film the same resistivity under Fuchs' boundary condition on this crystal's own Fermi surface. That isn't the one that the free-electron formula would fit, nor the share that keeps its wavevector. The added resistivity times the thickness is for one such face on a film that is much thicker than the mean free path, and doesn't depend on that path. Both are means over the current's directions in the face, unless one is named. A point defect's cross-section is the rise in drift_lost over the flat bare face's, times the area for each defect. The atoms are frozen. Left out are roughness on scales beyond the cell, any conduction by surface states or by a covering layer itself, collisions while an electron lingers at the face, and a thin film's own quantised bands. This method missed its lab check. The main method differed from 14 measured rises in resistivity of thin single-crystal films, of 6 elemental metals, by a factor of 1.8 on average (all too low), with a guessed roughness or cover and the other face diffuse. In the one magnet it was over fourfold too low. It differed from 12 measured effects of covering or roughening a face by a factor of 2.0 on average, and on differences between one metal's covers did hardly better than predicting none. Nearly all of those measurements are from one laboratory. No compound has a firm check. Earlier calculations of scattering at faces missed too. For adsorbates in eight small cells, a cutoff of 570 eV, a thicker slab and a denser self-consistent mesh each moved drift_lost by at most 1.5%, four times the summed k-points by at most 3% (but one bare face's by 7%), and a deeper and finer relaxation by at most 6%. Cells 1.5 times as wide moved it by at most 3% for four rough faces and by +13% for an oxidised one, and raised four lone adsorbates' cross-sections by 0 to 23%. A smearing of 0.2 eV can itself change a face's reflections. Quantum wave packets, in tight-binding models fitted to DFT, were run on wide unrelaxed films 4 to 10 nm thick, with a lifetime of 15 fs. Their rise over the bulk's resistivity was the following multiple of this model's for the same finite film: 1.07 to 1.4 for rough Cu(111) and Cu(100), 1.4 to 1.6 for rough Rh(111), 1.6 to 2.4 for rough Mo(100), 0.8 to 0.9 for flat Cu(111), 1.2 to 1.3 for flat Rh(111), and 1.6 to 1.9 for flat Mo(100). On flat Cu(100) they gave a rise of 2 to 4%, where this model gives under 0.5%."], "members": [{"member": "flat and bare", "note": "In this cell the flat bare face is reconstructed, with its outermost atoms 0.11 Å rms off the crystal's period. It may differ in another cell or when warm.", "r²SCAN": 0.285, "PBEsol": 0.289, "LAK": 0.281, "PBEsol+SOC": 0.271}, {"member": "one adsorbed O in the cell", "note": "It has one in each 153 Å². In this cell the flat bare face is reconstructed, with its outermost atoms 0.11 Å rms off the crystal's period. It may differ in another cell or when warm.", "r²SCAN": 0.456, "PBEsol": 0.455, "LAK": 0.456, "PBEsol+SOC": 0.455}, {"member": "about 8 O atoms on each nm², laid at random and annealed", "note": "In this cell the flat bare face is reconstructed, with its outermost atoms 0.11 Å rms off the crystal's period. It may differ in another cell or when warm.", "r²SCAN": 0.865, "PBEsol": 0.858, "LAK": 0.868, "PBEsol+SOC": 0.856}, {"member": "about 16 O atoms on each nm², laid at random and annealed", "note": "In this cell the flat bare face is reconstructed, with its outermost atoms 0.11 Å rms off the crystal's period. It may differ in another cell or when warm.", "r²SCAN": 0.906, "PBEsol": 0.903, "LAK": 0.903, "PBEsol+SOC": 0.882}], "agreement": {"margin": 0.02, "all methods": {"on_each_member's_sign": {"agree": 4, "disagree": 0}, "on_each_pair's_order": {"agree": 6, "disagree": 0}}, "PBEsol against r²SCAN": {"on_each_member's_sign": {"agree": 4, "disagree": 0}, "on_each_pair's_order": {"agree": 6, "disagree": 0}, "mean_difference": -0.00175, "mean_absolute_difference_as_percent_of_the_mean_size": 0.6, "mean_absolute_difference_in_changes_between_members_as_percent_of_their_mean_size": 1.5}, "LAK against r²SCAN": {"on_each_member's_sign": {"agree": 4, "disagree": 0}, "on_each_pair's_order": {"agree": 6, "disagree": 0}, "mean_difference": -0.001, "mean_absolute_difference_as_percent_of_the_mean_size": 0.4, "mean_absolute_difference_in_changes_between_members_as_percent_of_their_mean_size": 1.1}, "PBEsol+SOC against r²SCAN": {"on_each_member's_sign": {"agree": 4, "disagree": 0}, "on_each_pair's_order": {"agree": 6, "disagree": 0}, "mean_difference": -0.012, "mean_absolute_difference_as_percent_of_the_mean_size": 1.9, "mean_absolute_difference_in_changes_between_members_as_percent_of_their_mean_size": 3.3}}}]}